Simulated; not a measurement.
{"material": "Ir(111) on S-ended Ti₂SC(0001) (211 MAX structure)", "family": "metal films on ceramics with which they would react", "design": {"metal": "Ir(111)", "substrate": "Ti2SC(0001):S"}, "interface": "Ir(111) on S-ended Ti₂SC(0001) (211 MAX structure)", "metal_structure": "fcc", "model": "A clean film on a clean face, at 0 K. It is strained to a common cell with at least six of its atoms to a layer, and never to a smaller one or a multiple of that, even where the two lattices match, so it usually meets the face at many different sites. The work of adhesion is the work to part them, or twice the metal's surface energy if that is less. The contact angle follows from it by the Young–Dupré equation.", "method": "r²SCAN+rVV10 with PAW at 450 eV, in the DFT code. The learned potential PET-MAD searched for the face's reconstruction and the film's placing, and DFT relaxed the lowest that it found, with the ceramic's lower half held and the film's outer layers rigid. There is no dipole correction. Each material's crystal and surface energy, and an insulator's band edges, were calculated once beforehand, and aren't among this design's timed runs.", "check_against_measurements": {"summary": "This method failed its check. On 45 pairs that would react, changes in the work of adhesion were 1.3 J/m² from those of liquid drops, mostly read at second hand, where 0.45 was allowed and predicting none gives 0.94. Under half of the large changes had the right sign. The drops' works were divided by 0.78, for temperature. A real drop lies on the products of its reaction, while this film lies on the unreacted crystal. The angle was not scored, and the height and any barrier are unchecked.", "properties": {}}, "warnings": ["This face's ending names its highest atoms, or an ionic crystal's highest cation, which needn't make up its whole outer plane."], "work_of_adhesion_J_per_m2": 1.9, "work_to_part_J_per_m2": 1.9, "work_to_part_before_sides_relax_J_per_m2": 2.2, "work_to_part_by_PET_MAD_J_per_m2": 1.15, "given_back_as_sides_relax_J_per_m2": {"film": 0.07, "ceramic": 0.22}, "contact_angle_degrees": 110, "metal_surface_energy_J_per_m2": 2.91, "ceramic_surface_energy_mean_of_both_faces_J_per_m2": 2.76, "first_layer_above_highest_ceramic_atom_angstrom": 2.1, "first_layer_to_nearest_ceramic_atom": {"Ir–S": {"least_angstrom": 2.29, "mean_angstrom": 2.48, "film_atoms": 13, "film_atoms_near_the_least": 12, "near_means_within_angstrom": 0.35}, "Ir–Ti": {"least_angstrom": 3.86, "mean_angstrom": 4.02, "film_atoms": 13, "film_atoms_near_the_least": 12, "near_means_within_angstrom": 0.35}, "Ir–C": {"least_angstrom": 5.07, "mean_angstrom": 5.14, "film_atoms": 13, "film_atoms_near_the_least": 13, "near_means_within_angstrom": 0.35}}, "in_the_top_angstrom_of_a_cell_of_the_bare_face": "1 S", "area_angstrom2": 79.6, "film_principal_strains": [-0.0194, -0.0194], "angle_as_laid_between_film_shortest_in_plane_bond_and_face_shortest_repeat_degrees": 13.9, "k_mesh": [3, 3, 1], "crystals": ["Ti₂SC is indexed in P63/mmc, with a = 3.195 Å, c = 11.201 Å, as DFT relaxed it. It started from the Crystallography Open Database's entry 9008971, which PET-MAD relaxed first."], "structure_relaxed_by_PET_MAD": {"cell_angstrom": [[-4.793, -8.302, 0.0], [9.586, 0.0, 0.0], [0.0, 0.0, 29.469]], "elements": ["S", "S", "S", "S", "S", "S", "S", "S", "S", "Ti", "Ti", "Ti", "Ti", "Ti", "Ti", "Ti", "Ti", "Ti", "C", "C", "C", "C", "C", "C", "C", "C", "C", "Ti", "Ti", "Ti", "Ti", "Ti", "Ti", "Ti", "Ti", "Ti", "S", "S", "S", "S", "S", "S", "S", "S", "S", "Ti", "Ti", "Ti", "Ti", "Ti", "Ti", "Ti", "Ti", "Ti", "C", "C", "C", "C", "C", "C", "C", "C", "C", "Ti", "Ti", "Ti", "Ti", "Ti", "Ti", "Ti", "Ti", "Ti", "Ir", "Ir", "Ir", "Ir", "Ir", "Ir", "Ir", "Ir", "Ir", "Ir", "Ir", "Ir", "Ir", "Ir", "Ir", "Ir", "Ir", "Ir", "Ir", "Ir", "Ir", "Ir", "Ir", "Ir", "Ir", "Ir", "Ir", "Ir", "Ir", "Ir", "Ir", "Ir", "Ir", "Ir", "Ir", "Ir", "Ir", "Ir", "Ir", "Ir", "Ir", "Ir", "Ir", "Ir", "Ir", "Ir", "Ir", "Ir", "Ir", "Ir", "Ir", "Ir"], "positions_angstrom": [[7.916, -0.822, 14.947], [1.66, -1.028, 14.944], [4.794, -0.925, 14.879], [6.451, -3.586, 14.941], [-0.001, -3.69, 14.988], [3.32, -3.68, 14.947], [4.793, -6.456, 14.98], [-1.649, -6.573, 14.948], [1.477, -6.46, 14.943], [6.402, -1.816, 13.342], [-0.003, -1.847, 13.416], [3.217, -1.869, 13.342], [4.83, -4.608, 13.384], [-1.591, -4.616, 13.416], [1.598, -4.606, 13.418], [3.173, -7.351, 13.384], [-3.209, -7.412, 13.384], [-0.031, -7.385, 13.342], [9.575, -0.004, 12.187], [3.18, -0.01, 12.143], [6.393, 0.019, 12.143], [8.002, -2.77, 12.176], [1.592, -2.776, 12.177], [4.811, -2.777, 12.142], [6.402, -5.545, 12.187], [-0.001, -5.524, 12.177], [3.201, -5.522, 12.187], [7.998, -0.916, 11.069], [1.587, -0.928, 11.069], [4.794, -0.921, 11.048], [6.404, -3.695, 11.069], [0.001, -3.688, 11.083], [3.197, -3.698, 11.069], [4.794, -6.456, 11.076], [-1.605, -6.451, 11.069], [1.599, -6.442, 11.07], [6.391, -1.845, 9.363], [0.0, -1.845, 9.363], [3.196, -1.845, 9.363], [4.793, -4.612, 9.363], [-1.598, -4.612, 9.363], [1.598, -4.612, 9.363], [3.196, -7.38, 9.363], [-3.195, -7.38, 9.363], [0.0, -7.38, 9.363], [7.989, -0.922, 7.686], [1.598, -0.922, 7.686], [4.793, -0.922, 7.686], [6.391, -3.69, 7.686], [0.0, -3.69, 7.686], [3.196, -3.69, 7.686], [4.793, -6.457, 7.686], [-1.598, -6.457, 7.686], [1.598, -6.457, 7.686], [4.793, -8.302, 6.503], [-1.598, -8.302, 6.503], [1.598, -8.302, 6.503], [7.989, -2.767, 6.503], [1.598, -2.767, 6.503], [4.793, -2.767, 6.503], [6.391, -5.534, 6.503], [0.0, -5.534, 6.503], [3.195, -5.534, 6.503], [6.39, -1.844, 5.5], [-0.0, -1.844, 5.5], [3.195, -1.844, 5.5], [4.793, -4.612, 5.5], [-1.598, -4.612, 5.5], [1.597, -4.612, 5.5], [3.195, -7.379, 5.5], [-3.196, -7.379, 5.5], [-0.0, -7.379, 5.5], [7.775, -7.26, 17.231], [6.956, -9.818, 17.214], [9.585, -9.238, 17.16], [12.202, -8.658, 17.228], [5.163, -7.945, 17.414], [6.246, -12.411, 17.398], [8.778, -11.793, 17.226], [11.402, -11.225, 17.209], [4.418, -10.543, 17.395], [10.397, -6.668, 17.212], [8.123, -14.355, 17.41], [1.089, -13.713, 17.412], [3.712, -13.06, 17.399], [6.284, -6.905, 19.58], [5.522, -9.44, 19.562], [8.121, -8.803, 19.48], [10.693, -8.187, 19.479], [13.256, -7.545, 19.58], [4.791, -12.005, 19.6], [7.377, -11.331, 19.534], [9.941, -10.723, 19.479], [2.916, -10.103, 19.532], [4.082, -14.581, 19.534], [6.649, -13.922, 19.562], [9.215, -13.262, 19.581], [2.203, -12.655, 19.562], [4.791, -6.471, 21.755], [4.054, -9.025, 21.755], [6.634, -8.386, 21.755], [9.216, -7.748, 21.755], [11.796, -7.109, 21.755], [3.316, -11.58, 21.755], [5.897, -10.941, 21.755], [8.478, -10.302, 21.755], [11.059, -9.664, 21.755], [2.579, -14.134, 21.755], [5.16, -13.495, 21.755], [7.741, -12.857, 21.755], [10.322, -12.218, 21.755], [7.741, -7.322, 23.969], [7.003, -9.877, 23.969], [9.584, -9.238, 23.969], [12.165, -8.599, 23.969], [5.16, -7.961, 23.969], [6.266, -12.431, 23.969], [8.847, -11.792, 23.969], [11.428, -11.154, 23.969], [4.422, -10.515, 23.969], [10.322, -6.684, 23.969], [8.109, -14.347, 23.969], [1.104, -13.708, 23.969], [3.685, -13.07, 23.969]]}, "structure_relaxed_by_DFT": {"cell_angstrom": [[-4.793, -8.302, 0.0], [9.586, 0.0, 0.0], [0.0, 0.0, 29.469]], "elements": ["S", "S", "S", "S", "S", "S", "S", "S", "S", "Ti", "Ti", "Ti", "Ti", "Ti", "Ti", "Ti", "Ti", "Ti", "C", "C", "C", "C", "C", "C", "C", "C", "C", "Ti", "Ti", "Ti", "Ti", "Ti", "Ti", "Ti", "Ti", "Ti", "S", "S", "S", "S", "S", "S", "S", "S", "S", "Ti", "Ti", "Ti", "Ti", "Ti", "Ti", "Ti", "Ti", "Ti", "C", "C", "C", "C", "C", "C", "C", "C", "C", "Ti", "Ti", "Ti", "Ti", "Ti", "Ti", "Ti", "Ti", "Ti", "Ir", "Ir", "Ir", "Ir", "Ir", "Ir", "Ir", "Ir", "Ir", "Ir", "Ir", "Ir", "Ir", "Ir", "Ir", "Ir", "Ir", "Ir", "Ir", "Ir", "Ir", "Ir", "Ir", "Ir", "Ir", "Ir", "Ir", "Ir", "Ir", "Ir", "Ir", "Ir", "Ir", "Ir", "Ir", "Ir", "Ir", "Ir", "Ir", "Ir", "Ir", "Ir", "Ir", "Ir", "Ir", "Ir", "Ir", "Ir", "Ir", "Ir", "Ir", "Ir"], "positions_angstrom": [[7.902, -0.831, 14.88], [1.656, -1.011, 14.876], [4.793, -0.924, 14.808], [6.437, -3.595, 14.873], [-0.001, -3.689, 15.068], [3.319, -3.663, 14.88], [4.796, -6.454, 15.072], [-1.634, -6.579, 14.883], [1.494, -6.466, 14.876], [6.397, -1.822, 13.289], [-0.008, -1.842, 13.378], [3.212, -1.862, 13.29], [4.824, -4.608, 13.336], [-1.596, -4.621, 13.379], [1.605, -4.607, 13.379], [3.177, -7.355, 13.337], [-3.207, -7.408, 13.337], [-0.023, -7.386, 13.291], [9.576, -0.009, 12.188], [3.178, -0.005, 12.133], [6.396, 0.017, 12.133], [8.004, -2.771, 12.175], [1.587, -2.779, 12.175], [4.806, -2.78, 12.132], [6.404, -5.539, 12.188], [-0.004, -5.52, 12.176], [3.192, -5.522, 12.188], [7.999, -0.921, 11.066], [1.58, -0.932, 11.066], [4.793, -0.922, 11.041], [6.408, -3.701, 11.066], [0.0, -3.69, 11.087], [3.191, -3.7, 11.066], [4.793, -6.457, 11.084], [-1.604, -6.449, 11.066], [1.599, -6.437, 11.066], [6.391, -1.845, 9.363], [0.0, -1.845, 9.363], [3.196, -1.845, 9.363], [4.793, -4.612, 9.363], [-1.598, -4.612, 9.363], [1.598, -4.612, 9.363], [3.196, -7.38, 9.363], [-3.195, -7.38, 9.363], [0.0, -7.38, 9.363], [7.989, -0.922, 7.686], [1.598, -0.922, 7.686], [4.793, -0.922, 7.686], [6.391, -3.69, 7.686], [0.0, -3.69, 7.686], [3.196, -3.69, 7.686], [4.793, -6.457, 7.686], [-1.598, -6.457, 7.686], [1.598, -6.457, 7.686], [4.793, -8.302, 6.503], [-1.598, -8.302, 6.503], [1.598, -8.302, 6.503], [7.989, -2.767, 6.503], [1.598, -2.767, 6.503], [4.793, -2.767, 6.503], [6.391, -5.534, 6.503], [0.0, -5.534, 6.503], [3.195, -5.534, 6.503], [6.39, -1.844, 5.5], [-0.0, -1.844, 5.5], [3.195, -1.844, 5.5], [4.793, -4.612, 5.5], [-1.598, -4.612, 5.5], [1.597, -4.612, 5.5], [3.195, -7.379, 5.5], [-3.196, -7.379, 5.5], [-0.0, -7.379, 5.5], [7.775, -7.269, 17.135], [6.963, -9.818, 17.123], [9.585, -9.234, 17.103], [12.194, -8.65, 17.134], [5.16, -7.942, 17.229], [6.249, -12.413, 17.207], [8.787, -11.785, 17.134], [11.401, -11.214, 17.122], [4.419, -10.536, 17.205], [10.391, -6.672, 17.123], [8.126, -14.352, 17.226], [1.09, -13.716, 17.226], [3.707, -13.059, 17.207], [6.275, -6.895, 19.409], [5.513, -9.434, 19.381], [8.115, -8.796, 19.345], [10.7, -8.182, 19.344], [13.267, -7.539, 19.409], [4.791, -12.003, 19.413], [7.36, -11.342, 19.37], [9.94, -10.728, 19.344], [2.936, -10.109, 19.369], [4.08, -14.557, 19.37], [6.656, -13.912, 19.38], [9.213, -13.271, 19.408], [2.205, -12.663, 19.38], [4.792, -6.468, 21.595], [4.054, -9.022, 21.595], [6.635, -8.384, 21.595], [9.216, -7.745, 21.595], [11.797, -7.107, 21.595], [3.317, -11.577, 21.595], [5.898, -10.938, 21.595], [8.479, -10.3, 21.595], [11.06, -9.661, 21.595], [2.58, -14.131, 21.595], [5.16, -13.493, 21.595], [7.741, -12.854, 21.595], [10.322, -12.216, 21.595], [7.741, -7.32, 23.809], [7.004, -9.874, 23.809], [9.585, -9.235, 23.809], [12.166, -8.597, 23.809], [5.16, -7.958, 23.809], [6.267, -12.428, 23.809], [8.848, -11.79, 23.809], [11.428, -11.151, 23.809], [4.423, -10.513, 23.809], [10.322, -6.681, 23.809], [8.11, -14.344, 23.809], [1.105, -13.706, 23.809], [3.686, -13.067, 23.809]]}, "notes_on_the_results": {"warnings": ["By PET-MAD's energies of known phases, these two would react, by 0.15 eV an atom. This is their contact before any new phase has grown."]}, "run_times": ["search of a film's placings with PET-MAD (124 atoms): 102 s on 16 vCPUs (AMD EPYC).", "r²SCAN+rVV10 relaxation of a slab, 5 runs (52 to 124 atoms): 69 to 505 s each on 16 vCPUs (AMD EPYC, Intel Xeon)."]}